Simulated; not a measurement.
{"formula": "La2ZnPtO6", "space_group": "P2_1/c", "property": "point defect", "of": {"defect": "N on O's site", "site": ["O", "4e", 0.2553, 0.7037, 0.0464]}, "method": {"name": "r²SCAN supercell at one k-point, searched from several starting structures in PBEsol, corrected for its size, and set against HSE06's band edges", "program": "VASP 6.6.1, with our DFT code for the band edges and the permittivity, and pydefect 0.10.1 for the correction", "known_error": "Twenty-four acceptors' levels were 0.26 eV from measured ones on average, and mostly too deep; formation energies were 0.5 eV off for Schottky and Frenkel pairs, nearly all in halides, and a like calculation of neutral oxygen vacancies was 0.8 eV off."}, "notes": ["N₂ and O₂ are taken as no richer than at 1000 K and 1 bar, and all else is at 0 K.", "Each charge's spin was chosen at a k-point that splits degenerate levels, and in PBEsol unless another came close there, so a higher one may be the true one. Only the nearest neighbours are listed, so longer bonds may be left out. In such a compound of Pt, HSE06's gap may be too wide as well as too narrow, and the levels' depths err with it. The edges' error also passes into the formation energies of charged states, and of those with a shallow or localised carrier.", "The remaining notes are on the crystal's structure and ground state.", "The gap of an oxide of Zn, Cd, In or tetravalent Sn in r²SCAN is often half the real one."], "caution": "Some of these results are doubtful; see the notes after them.", "structure": {"cell": {"a": 5.591, "b": 5.7, "c": 9.703, "beta": 125.19}, "sites": [["La", "4e", 0.2607, 0.0494, 0.7495], ["Zn", "2a", 0, 0, 0], ["Pt", "2d", 0.5, 0, 0.5], ["O", "4e", 0.1648, 0.0213, 0.2525], ["O", "4e", 0.2553, 0.7037, 0.0464], ["O", "4e", 0.3462, 0.2106, 0.0475]], "relaxed_in": "r²SCAN", "starting_structure": "a calculated one from the Open Quantum Materials Database"}, "values": {"host_band_gap_eV": 3.35, "stable_charges": [1, 0, -1], "transition_levels": [{"charges": "+1/0", "above_valence_band_eV": 1.13, "below_conduction_band_eV": 2.22}, {"charges": "0/-1", "above_valence_band_eV": 1.64, "below_conduction_band_eV": 1.71}], "formation_energy_with_fermi_level_at_valence_band_top_eV": {"+1": 2.78, "0": 3.91, "-1": 5.55}, "formation_energy_with_fermi_level_in_mid_gap_eV": 3.88, "growth_for_these_energies": {"favours_the_defect": "most", "chemical_potentials_from_elements_at_0_K_eV": {"N": -1.03, "O": -1.37}, "in_equilibrium_with": ["N₂ gas at 1000 K and 1 bar", "solid ZnO from the Materials Project", "solid La₂Pt₂O₅ (structure by analogy)", "solid La₄PtO₇ (structure by analogy)"]}, "unpaired_electrons": {"+1": 2, "0": 1, "-1": 0}, "capture_of_a_carrier": {"charge_before": 0, "captures": "electron", "zero_phonon_line_eV": 1.71, "relaxation_energy_eV": 0.67, "mean_phonon_energy_meV": 51, "huang_rhys_factor": 13.1, "classical_barrier_to_nonradiative_capture_eV": 0.4, "emission_peak_if_radiative_eV": 1.03, "emission_width_at_300_K_eV": 0.5}}, "ground_state": {"method": "r²SCAN", "program": "our DFT code", "energy_above_hull_meV_per_atom": 0, "magnetic_order": "none"}, "notes_on_the_results": {"notes": ["Charges from +1 to −1 were calculated, in a supercell of 80 atoms whose images lie 11.2 Å apart. There, at one mean-value k-point, away from Γ, VASP relaxed eleven defect structures with PBEsol, and then, with r²SCAN, the best at each charge that the defect held. A relaxation stops, often at its first step in the second functional, once it is predicted to gain under 4 meV more in the first or 8 meV in the second, and that gain is counted. One that runs out of steps may have up to 50 meV left. The size correction (after Kumagai and Oba) uses a static permittivity of 20 to 21 by axis. Of three sites it is on the one that is lowest at a charge of −1, by 0.02 and 0.04 eV in PBEsol. Its other charges were started only there, and on another site its levels may differ.", "Aligned by the mean electrostatic potential, HSE06's valence-band top lies 0.87 eV below r²SCAN's, and its conduction-band bottom 0.42 eV above r²SCAN's, whose gap is 2.06 eV with the supercell's settings. These values leave out spin–orbit coupling, which narrows the ground state's gap by 0.10 eV. Unless it is said below, a deep level stays put while those edges move, so its depth changes by that edge's shift.", "At a charge of −1, it has 1 Zn at 1.99 Å, 1 Pt at 2.04 Å and 3 La at 2.37 to 2.70 Å, where O had 1 Pt at 2.03 Å, 1 Zn at 2.09 Å and 3 La at 2.43 to 2.79 Å. At a charge of 0, with one unpaired electron and 58% of the atoms' spin on one N, it has 1 Pt at 1.96 Å, 1 Zn at 2.06 Å and 3 La at 2.52 to 2.84 Å, where O had 1 Pt at 2.03 Å, 1 Zn at 2.09 Å and 3 La at 2.43 to 2.79 Å. At a charge of +1, with two unpaired electrons and 77% of the atoms' spin on one N and one Pt, it has 1 Pt at 1.87 Å, 1 Zn at 2.13 Å and 3 La at 2.63 to 2.85 Å, where O had 1 Pt at 2.03 Å, 1 Zn at 2.09 Å and 3 La at 2.43 to 2.79 Å.", "At a charge of 0 the defect can capture an electron from the conduction-band bottom, which frees 1.71 eV. The atoms then move, by 2.6 amu^½ Å in mass-weighted distance, and give 0.67 eV to phonons, so the emission peaks at 1.03 eV. Of that relaxation, 0.24 eV is the correction for the cell's size, mostly for the ions' polarisation beyond it. The motion and its forces are only those within the cell. By the forces that set off that motion, the phonons' mean energy is 51 meV, and so the Huang–Rhys factor is 13. That makes the band 0.44 eV wide at half its height in the cold, and 0.50 eV at 300 K. The two states' parabolas cross 0.40 eV up, which is the classical barrier to capture without light. Any error in HSE06's gap passes into these energies. Stiff modes rule the phonons' mean energy, so the Huang–Rhys factor is a lower bound. The electron is taken from its band's edge, though by this method it first traps itself in this crystal, by 0.44 eV, which would lower the zero-phonon line by as much. In our tests in GaN, this method's emission peaks were 0.15 to 0.9 eV too low."]}, "run_times": {"this_property": ["Our DFT code, r²SCAN single point (20 atoms, 36 k-points): 14 s on 4 vCPUs (AMD EPYC).", "Our DFT code, HSE06 single point (20 atoms, 32 k-points): 90 s on 16 vCPUs (AMD EPYC).", "Our DFT code, r²SCAN single point with band energies (20 atoms, 72 k-points, bands at 4 k-points): 20 s on 4 vCPUs (AMD EPYC).", "Our DFT code, r²SCAN DFPT Γ-point phonons, permittivity and Born charges with their ground state (20 atoms, 75 k-points, further k-points of its own for the field's response): 84 s on 16 vCPUs (AMD EPYC).", "pydefect, finite-size charge corrections, 13 runs: 2 to 4 s each on 4 vCPUs, summing to 36 s.", "Its runs, timed or not, include those on the perfect crystal, and any on an element, but not those behind its hull of competing phases."]}}